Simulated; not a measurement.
{"material": "A free film of rutile (P4₂/mnm) TiO2 with (110) faces, 6 layers of cations thick, in a 2×1 cell, at its crystal's own lattice, bare, doped with 1 × (1 Ge for Ti) in the cell", "series": ["A free film of a compound in the phase rutile (P4₂/mnm) with (110) faces, 6 layers of cations thick, in a 2×1 cell, at its crystal's own lattice, bare, doped with 1 × (1 Ge for the host's cation) in the cell. What changes is the compound.", "A free film of rutile (P4₂/mnm) TiO2 with (110) faces, 6 layers of cations thick, in a 2×1 cell, at its crystal's own lattice, bare, doped with 1 × (a dopant's neutral group) in the cell. What changes is the dopant.", "A free film of TiO2, 6 layers of cations thick, with 4 in each, at its crystal's own lattice, doped with 1 × (1 Ge for Ti) in the cell. What changes is the phase and its face."], "method": "Plane-wave PAW DFT in VASP 6.6.1, with static nuclei and a 600 eV cutoff, on a neutral periodic film of Ti23GeO48 with 14 Å of vacuum and a dipole correction. It was cut from the crystal's r²SCAN+rVV10 structure (indexed on a cell of 4.584, 4.584 and 2.951 Å at 90.0°, 90.0° and 90.0°), with a face of 5.901 × 6.483 Å at 90.0°. Energies are on a 2×1 k-mesh that is shifted off Γ. Levels are on a 2×2 one with Γ, which can miss a band's edge, and so are HSE06's energies, as differences from r²SCAN+rVV10's. One-shot HSE06 is HSE06's energy and levels on r²SCAN+rVV10's orbitals, without self-consistency. There is no vibrational energy, substrate or electrode. The cell has 24 cation sites, 4 in each layer, so the dopants aren't dilute. At each depth the learned potential PET-MAD, with an electrostatic term of ours, searched their sites and surroundings, from the undoped film's r²SCAN+rVV10 structure. The dopants stay in the named layers of cations, or for an anion beside them, and anything that only balances their charge may lie about a layer further. The middle is only 2 layers under a face's, so it isn't the bulk. It is both central layers, which dopants may share, so the sign of the vacuum's step there can depend on which the search took. r²SCAN+rVV10 relaxed the lowest few, with every atom free and steps from PET-MAD, and the other functionals' values are single points on the lowest that keeps the phase, or failing that the lowest. For the solution energy the undoped film takes up 1 cation of rutile GeO2 and gives off 1 cation of rutile TiO2. By our own mark, a doped film keeps its phase if the bonds of the half of its cations that lie furthest from the dopants are, as vectors, within 0.16 Å of the undoped film's on average.", "known_errors": ["r²SCAN+rVV10's segregation energies, against 4 estimated from annealed surfaces (Y in ZrO2 and Al2O3, Ca in MgO and Mg in Al2O3): 143% off on average (our mark is 50%), and 3 are too large in size; 4 of 4 have the right sign. This missed our marks. Their trends across dopants, and the solution energies, are unchecked.", "The crystals' ionisation energies in HSE06, one-shot or self-consistent, against 9 from photoemission on oxides and GaN: 7% off on average (our mark is 10%), and 3 are too large in size; the changes between them are 71% off (mark 50%), and 24 of 27 go the right way. This missed our marks.", "A search with twice the effort, from another seed, found a lower form, by over 0.05 eV a cell, in 3 of 35 of the dopants' depths that keep their phase. The largest gain was 1.05 eV a cell, or 70% of their mean solution energy.", "In PBEsol, Quantum ESPRESSO's energies for each area differ from VASP's by 1.1% on average, in 82 of our bare films.", "On average over the 83 of our bare TiO2 films that had both, one-shot HSE06 differs from self-consistent HSE06 by 1.2% in the energy for each area, -0.04 eV (-0.4%) in the ionisation energy and +0.40 eV (+10.1%) in the gap.", "All these functionals put the anatase, brookite and α-PbO₂-type crystals under rutile, but calorimetry has the first two 27 and 7 meV per cation over it (Ranade et al., 2002), so comparisons of TiO2's phases are biased against rutile.", "A dopant's own empty level may be further off. One-shot gaps are wider than self-consistent ones by 10% in TiO2, 32% in CeO2, and within 5% of them in our other compounds that had both.", "A doped film often has several nearly tied forms, and which is lowest can change the vacuum's step by 1 eV, or as much as its whole size."], "thickness_at_the_crystal's_density_nm": 1.94, "segregation_energy_eV_per_Ge": {"about": "The film's energy with the dopants there, over that with them in its middle.", "in the top layer": {"r²SCAN+rVV10": -0.062, "r²SCAN": -0.067, "PBEsol": -0.069, "LDA": -0.071, "one-shot HSE06": -0.105, "methods_agree_on_the_sign": "yes"}, "in the second layer": {"r²SCAN+rVV10": -0.017, "r²SCAN": -0.015, "PBEsol": -0.011, "LDA": -0.018, "one-shot HSE06": -0.014, "methods_agree_on_the_sign": "too close to tell"}}, "about_the_edges": "Against the vacuum beside each face. The film's own edges are its last filled and first empty levels, wherever in the film they lie.", "the_undoped_film's_own_edges_eV": {"r²SCAN+rVV10": {"top": {"ionisation_energy": 7.62, "electron_affinity": 5.25}, "bottom": {"ionisation_energy": 7.62, "electron_affinity": 5.26}, "gap": 2.36}, "one-shot HSE06": {"top": {"ionisation_energy": 8.31, "electron_affinity": 4.34}, "bottom": {"ionisation_energy": 8.31, "electron_affinity": 4.35}, "gap": 3.97}}, "about_the_sites": "Coordinations are Hoppe's effective ones, with their weighted bond lengths, and charges are Bader's.", "with_the_dopants": {"in the top layer": {"search": "PET-MAD relaxed 177 starts, of which 0 left the phase, and r²SCAN+rVV10 relaxed 2. Of PET-MAD's starts, 3 came from the forms that like dopants or hosts take. The others ended +0.29 eV from this one.", "r²SCAN+rVV10_change_in_the_bonds_far_from_them_A": 0.0, "that_change_in_each_layer_from_the_top_A": [0.04, 0.02, 0.01, 0.0, 0.0, 0.0], "solution_energy_eV_per_Ge": {"r²SCAN+rVV10": 0.255, "r²SCAN": 0.232, "PBEsol": 0.215, "LDA": 0.28, "one-shot HSE06": 0.245, "methods_agree_on_the_sign": "yes"}, "change_from_the_undoped_film_in_the_top's_vacuum_over_the_bottom's_eV": {"r²SCAN+rVV10": 0.02, "r²SCAN": 0.02, "PBEsol": 0.02, "LDA": 0.02}, "the_film's_own_edges_eV": {"r²SCAN+rVV10": {"top": {"ionisation_energy": 7.64, "electron_affinity": 5.57}, "bottom": {"ionisation_energy": 7.62, "electron_affinity": 5.55}, "gap": 2.07}, "one-shot HSE06": {"top": {"ionisation_energy": 8.33, "electron_affinity": 4.66}, "bottom": {"ionisation_energy": 8.31, "electron_affinity": 4.64}, "gap": 3.67}}, "r²SCAN+rVV10_sites": [{"what": "Ge", "depth_under_the_top_layer_A": 0.23, "coordination": 4.9, "bond_A": 1.862, "bader_charge_e": 2.47}]}, "in the second layer": {"search": "PET-MAD relaxed 176 starts, of which 0 left the phase, and r²SCAN+rVV10 relaxed 2. Of PET-MAD's starts, 2 came from the forms that like dopants or hosts take. The others ended +0.13 eV from this one.", "r²SCAN+rVV10_change_in_the_bonds_far_from_them_A": 0.0, "that_change_in_each_layer_from_the_top_A": [0.01, 0.06, 0.02, 0.01, 0.0, 0.0], "solution_energy_eV_per_Ge": {"r²SCAN+rVV10": 0.3, "r²SCAN": 0.284, "PBEsol": 0.273, "LDA": 0.333, "one-shot HSE06": 0.336, "methods_agree_on_the_sign": "yes"}, "change_from_the_undoped_film_in_the_top's_vacuum_over_the_bottom's_eV": {"r²SCAN+rVV10": -0.02, "r²SCAN": -0.02, "PBEsol": -0.02, "LDA": -0.03}, "the_film's_own_edges_eV": {"r²SCAN+rVV10": {"top": {"ionisation_energy": 7.59, "electron_affinity": 5.4}, "bottom": {"ionisation_energy": 7.62, "electron_affinity": 5.42}, "gap": 2.19}, "one-shot HSE06": {"top": {"ionisation_energy": 8.29, "electron_affinity": 4.59}, "bottom": {"ionisation_energy": 8.32, "electron_affinity": 4.62}, "gap": 3.7}}, "r²SCAN+rVV10_sites": [{"what": "Ge", "depth_under_the_top_layer_A": 3.33, "coordination": 5.9, "bond_A": 1.902, "bader_charge_e": 2.56}]}, "in the middle": {"search": "PET-MAD relaxed 176 starts, of which 0 left the phase, and r²SCAN+rVV10 relaxed 2. Of PET-MAD's starts, 2 came from the forms that like dopants or hosts take. The others ended +0.05 eV from this one.", "r²SCAN+rVV10_change_in_the_bonds_far_from_them_A": 0.0, "that_change_in_each_layer_from_the_top_A": [0.0, 0.0, 0.01, 0.06, 0.02, 0.01], "solution_energy_eV_per_Ge": {"r²SCAN+rVV10": 0.317, "r²SCAN": 0.299, "PBEsol": 0.284, "LDA": 0.351, "one-shot HSE06": 0.35, "methods_agree_on_the_sign": "yes"}, "change_from_the_undoped_film_in_the_top's_vacuum_over_the_bottom's_eV": {"r²SCAN+rVV10": 0.02, "r²SCAN": 0.02, "PBEsol": 0.02, "LDA": 0.02}, "the_film's_own_edges_eV": {"r²SCAN+rVV10": {"top": {"ionisation_energy": 7.62, "electron_affinity": 5.34}, "bottom": {"ionisation_energy": 7.6, "electron_affinity": 5.32}, "gap": 2.28}, "one-shot HSE06": {"top": {"ionisation_energy": 8.32, "electron_affinity": 4.52}, "bottom": {"ionisation_energy": 8.3, "electron_affinity": 4.5}, "gap": 3.8}}, "r²SCAN+rVV10_sites": [{"what": "Ge", "depth_under_the_top_layer_A": 9.84, "coordination": 5.9, "bond_A": 1.908, "bader_charge_e": 2.55}]}}, "r²SCAN+rVV10_structure_with_the_dopants_in_the_top_layer": {"cell_A": [[5.901, 0.0, 0.0], [0.0, 6.483, 0.0], [0.0, 0.0, 32.9]], "fractional_positions": {"O": "0.9988 0.0014 0.7878; 0.4988 0.0015 0.7870; 0.7587 0.3167 0.7519; 0.2387 0.6860 0.7518; 0.2390 0.3166 0.7518; 0.7584 0.6861 0.7518; 0.4988 0.0013 0.7105; 0.9988 0.0013 0.7104; 0.4989 0.5011 0.6880; 0.9989 0.5011 0.6870; 0.7486 0.8037 0.6496; 0.2495 0.8037 0.6496; 0.7485 0.1984 0.6495; 0.2494 0.1984 0.6495; 0.4989 0.5011 0.6102; 0.9989 0.5011 0.6098; 0.9990 0.0009 0.5891; 0.4991 0.0009 0.5890; 0.2490 0.3058 0.5497; 0.7493 0.3058 0.5497; 0.2489 0.6962 0.5497; 0.7492 0.6962 0.5497; 0.9991 0.0010 0.5117; 0.4991 0.0010 0.5117; 0.4991 0.5011 0.4887; 0.9991 0.5011 0.4885; 0.2491 0.1962 0.4506; 0.7490 0.1962 0.4506; 0.2491 0.8060 0.4506; 0.7491 0.8060 0.4506; 0.9991 0.5011 0.4112; 0.4991 0.5011 0.4112; 0.4990 0.0011 0.3904; 0.9990 0.0012 0.3904; 0.2490 0.6992 0.3505; 0.7490 0.6992 0.3505; 0.2491 0.3031 0.3505; 0.7491 0.3031 0.3505; 0.9990 0.0012 0.3127; 0.4990 0.0012 0.3127; 0.9990 0.5012 0.2896; 0.4990 0.5012 0.2896; 0.2489 0.1897 0.2480; 0.7489 0.1897 0.2480; 0.2490 0.8128 0.2480; 0.7490 0.8128 0.2479; 0.4989 0.5013 0.2122; 0.9989 0.5013 0.2122", "Ti": "0.7515 0.0014 0.7552; 0.2460 0.0013 0.7552; 0.4987 0.5013 0.7415; 0.4988 0.0007 0.6550; 0.9988 0.0006 0.6549; 0.7515 0.5005 0.6450; 0.2463 0.5004 0.6450; 0.7489 0.0010 0.5535; 0.2491 0.0010 0.5535; 0.4991 0.5010 0.5453; 0.9992 0.5010 0.5448; 0.9993 0.0012 0.4554; 0.4993 0.0012 0.4554; 0.2495 0.5012 0.4467; 0.7489 0.5012 0.4467; 0.2489 0.0011 0.3555; 0.7489 0.0011 0.3555; 0.9990 0.5011 0.3449; 0.4990 0.5011 0.3448; 0.9990 0.0013 0.2584; 0.4990 0.0013 0.2584; 0.2488 0.5013 0.2443; 0.7489 0.5013 0.2443", "Ge": "0.9986 0.5014 0.7414"}}, "run_times": ["a crystal's r²SCAN+rVV10 relaxation in VASP, with steps from PET-MAD, 2 runs (6 atoms): 218 to 334 s each on 8 vCPUs (AMD EPYC).", "a search of the faces with the learned potential PET-MAD, 4 runs (36 to 72 atoms): 146 to 462 s each on 16 vCPUs (AMD EPYC).", "a film's r²SCAN+rVV10 relaxation in VASP, with steps from PET-MAD, 11 runs (36 to 72 atoms): 1,017 to 4,365 s each on 16 vCPUs (AMD EPYC, Intel Xeon).", "a search of the dopants' sites with the learned potential PET-MAD, 6 runs (72 atoms): 90 to 133 s each on 32 vCPUs (AMD EPYC, Intel Xeon).", "a search of the dopants' sites with the learned potential PET-MAD, 3 runs (72 atoms): 54 to 60 s each on 8 vCPUs (AMD EPYC, Intel Xeon).", "a film's single points in VASP, in r²SCAN+rVV10, r²SCAN, PBEsol and the LDA, with Bader's charges by critic2, 4 runs (72 atoms): 1,872 to 3,639 s each on 16 vCPUs (AMD EPYC, Intel Xeon).", "a film's one-shot HSE06 single point in VASP, after one in r²SCAN+rVV10, 4 runs (72 atoms): 2,162 to 3,071 s each on 16 vCPUs (AMD EPYC, Intel Xeon).", "a crystal's single points in VASP, in r²SCAN+rVV10, r²SCAN, PBEsol and the LDA, with Bader's charges by critic2, 3 runs (6 to 12 atoms): 165 to 253 s each on 8 vCPUs (AMD EPYC).", "a crystal's one-shot HSE06 single point in VASP, after one in r²SCAN+rVV10, 3 runs (6 to 12 atoms): 175 to 351 s each on 8 vCPUs (AMD EPYC)."]}